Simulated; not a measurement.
{"material": "amorphous SiO₂/largely crystalline HfO₂ with an oxide layer of 75% Sr and 25% Y", "family": "dipole layers between amorphous silica and largely crystalline hafnia", "design": {"dopant": "Y", "codopant": "Sr", "share": 75}, "added_cations_1e14_per_cm2": {"Sr": 5.44, "Y": 1.81}, "method": "Learned potentials made this structure. NEP89 quenched the two films, and PET-MAD relaxed them, and then, with every mass set to 25 u, melted the middle of the stack at 5000 K, held it at 3200 K for 4.5 ps, cooled it to 1400 K in 9 ps and then to 100 K, and relaxed it. r²SCAN at 500 eV (PAW, Γ point, dipole correction) then relaxed it for up to 12 steps, towards 0.12 eV/Å. Atoms tagged 0 stayed where the potentials put them, and those tagged 2 moved as one body. The undoped stacks' and crystalline oxides' values were calculated beforehand in the DFT code, with the same PAW files. A threshold shift is the vacuum step of a blank, which is the same stack with a layer of HfO₂, less this stack's.", "check_against_measurements": "This method missed its check: for six elements, differences between mean shifts were 0.32 V off, where 0.25 was allowed and predicting no change gives 0.44. That supports a large change's direction, and not its size. The other quantities are unchecked. Measured with Sr alone, in other stacks: the most negative of five caps of unknown dose (Kirsch et al., Applied Physics Letters, 2008), whose shifts were 0.25 to 0.6 V in size (Sivasubramani et al., VLSI Symposium 2007). Measured with Y alone, in other stacks: −0.14 V for 0.1 nm of its oxide, and −0.22 V for 0.7 nm (Zheng et al., IEEE Transactions on Electron Devices, 2022).", "limits": "There is no silicon channel, gate metal or fixed charge, and the layer was put at the interface by hand. The potentials have no explicit long-range electrostatics. PET-MAD's energies favour large dipoles more than r²SCAN's do, so it probably exaggerates differences between layers. The slab's free faces can set its gap. The melt's height is fixed by an assumed volume for each oxide, which the added thickness mostly repeats.", "note": "This is one small glass. Its step scatters from glass to glass by 0.6 to 1.2 V, depending on the layer, so only the mean of many is a prediction. A state's shares are as the DFT code divides it among the atoms, and another division would give other shares.", "zero_of_the_shifts": "The blank only adds HfO₂ to HfO₂, which should shift nothing, yet its vacuum step lies 0.26 ± 0.05 V from that of the stack with no layer, for an unknown cause. So the zero of these shifts is unsure by about that much, and those from the blank were mostly more negative than the measured ones.", "threshold_shift_of_all_cells_V": {"mean": -1.021, "standard_error": 0.069, "cells": 126, "mean_from_the_stack_with_no_layer": -0.76}, "r2SCAN": {"vacuum_step_hafnia_less_silica_eV": 0.182, "slab_gap_eV": 3.545, "highest_filled_state_shares": {"Si": 0.0, "O": 0.94, "Hf": 0.01, "Sr": 0.03, "Y": 0.02}, "lowest_empty_state_shares": {"Si": 0.24, "O": 0.7, "Hf": 0.0, "Sr": 0.05, "Y": 0.0}, "threshold_shift_V": -2.048, "largest_force_left_eV_per_angstrom": 0.06, "dopants": {"Sr": {"effective_coordination_number": 4.99, "oxygen_bond_angstrom": 2.5, "share_of_its_oxygens_on_Si": 0.63, "share_of_its_oxygens_on_Hf": 0.37}, "Y": {"effective_coordination_number": 5.45, "oxygen_bond_angstrom": 2.274, "share_of_its_oxygens_on_Si": 0.27, "share_of_its_oxygens_on_Hf": 0.64}}, "Si_O_Si_bridges": 45, "oxygens_on_one_Si": 7, "O_O_bonds": 0}, "structure_from_the_learned_potentials": {"cell_angstrom": [10.5, 10.5, 29.0], "elements": "Si O O O O Si O Si O O O O O O O O Si O O O O Si Si O Si Si Si Si O O O O O O O O O Si O O O Si Si O O O Si O Si Si Si Si O O Si O O O O O O O Si Si O O Si Si O Si O O O O O O O Hf O O O O O O Hf Hf Hf Hf Hf Hf Hf O O Hf Hf Hf Hf Hf Hf Hf Hf Hf Hf O O O O O Hf O O O Hf O O Hf O O O O O O O O O O O O O Hf O O Hf O O O O O Hf O O O O O O Sr Sr Sr O Y O O Sr Sr O Y O O O Sr O", "tags": "00000110011001011111111110001000100000011011111001110100100101001111111022111212111212111222212111111221221221112122111222122212221122221112211211111111111111111", "positions_angstrom": [[9.438, 1.567, 7.306], [3.667, 6.087, 7.466], [10.252, 8.343, 5.686], [7.912, 2.169, 7.459], [0.241, 3.894, 8.587], [0.228, 7.645, 12.176], [2.898, 2.034, 13.565], [0.986, 3.529, 7.214], [6.335, 0.138, 7.221], [6.04, 5.756, 16.488], [6.81, 0.701, 11.5], [3.45, 8.221, 8.989], [4.907, 9.695, 5.329], [1.28, 2.408, 10.668], [9.073, 8.654, 8.185], [0.925, 5.075, 10.63], [9.725, 4.864, 13.411], [6.597, 3.412, 11.102], [1.794, 7.449, 12.308], [6.304, 0.241, 14.134], [10.456, 0.382, 11.302], [6.629, 7.567, 11.508], [3.97, 2.947, 12.772], [9.846, 6.36, 12.752], [10.112, 4.942, 9.609], [6.342, 1.71, 7.576], [2.511, 9.424, 8.399], [1.383, 8.343, 5.889], [10.337, 8.94, 13.13], [2.467, 2.821, 7.336], [5.47, 8.047, 7.269], [5.261, 2.635, 6.76], [4.555, 2.018, 11.551], [9.355, 0.16, 6.526], [1.267, 4.969, 6.54], [10.402, 2.577, 6.45], [9.43, 6.233, 8.926], [3.481, 10.419, 5.741], [10.253, 1.352, 8.7], [1.811, 10.409, 9.504], [5.244, 6.463, 9.455], [2.72, 5.62, 6.219], [7.192, 10.344, 12.859], [8.9, 4.312, 10.461], [5.931, 1.779, 9.181], [2.986, 10.305, 15.065], [1.387, 3.771, 11.554], [7.583, 8.795, 5.941], [6.082, 9.27, 6.405], [5.987, 1.931, 10.792], [2.188, 1.175, 14.737], [9.005, 7.72, 9.506], [2.229, 6.995, 5.455], [8.708, 0.438, 13.288], [9.071, 9.065, 6.597], [2.196, 9.582, 5.17], [0.706, 0.731, 13.997], [1.453, 8.596, 7.495], [3.56, 4.339, 5.553], [7.523, 7.912, 10.154], [3.37, 10.364, 7.381], [10.136, 7.984, 10.669], [4.518, 7.212, 8.278], [3.714, 2.834, 6.24], [5.01, 3.651, 13.752], [8.344, 4.087, 12.927], [10.237, 0.04, 12.865], [7.671, 4.512, 11.499], [2.951, 4.029, 11.948], [0.702, 1.017, 9.997], [7.341, 8.718, 12.583], [3.457, 1.497, 5.31], [0.287, 9.808, 21.803], [3.791, 2.034, 22.011], [3.79, 3.44, 18.092], [8.906, 1.658, 16.428], [2.087, 0.669, 19.917], [7.29, 0.562, 23.392], [5.468, 3.389, 20.156], [7.286, 9.808, 21.805], [3.724, 8.624, 18.128], [5.7, 5.816, 19.386], [2.053, 3.38, 20.068], [5.538, 6.969, 23.823], [7.262, 4.592, 19.738], [3.789, 0.56, 23.39], [9.181, 2.146, 18.272], [7.105, 9.793, 19.564], [2.105, 7.375, 18.628], [2.038, 8.399, 22.287], [9.039, 3.152, 22.307], [9.037, 4.526, 23.776], [2.04, 1.712, 23.827], [9.246, 7.5, 18.26], [5.539, 8.399, 22.287], [0.28, 10.079, 19.703], [2.111, 2.038, 18.386], [5.536, 2.032, 18.404], [5.402, 7.256, 17.724], [3.837, 4.789, 19.644], [3.853, 9.999, 19.696], [7.288, 5.818, 23.402], [3.788, 5.819, 23.401], [5.449, 8.645, 20.167], [9.038, 6.968, 23.822], [5.537, 9.773, 23.754], [8.858, 0.564, 19.509], [2.036, 4.526, 23.776], [5.54, 3.15, 22.308], [6.539, 0.24, 17.812], [9.079, 7.94, 16.363], [7.22, 8.075, 18.331], [0.288, 5.818, 23.4], [0.47, 8.748, 18.166], [3.786, 4.558, 21.822], [0.289, 0.562, 23.39], [2.046, 8.656, 20.197], [7.32, 3.164, 18.3], [2.975, 5.632, 15.165], [0.287, 4.56, 21.821], [5.538, 4.527, 23.776], [7.289, 4.56, 21.821], [3.591, 6.084, 17.988], [0.289, 2.037, 22.012], [9.041, 9.771, 23.755], [2.037, 6.968, 23.821], [5.525, 0.689, 20.006], [3.789, 7.282, 22.006], [0.287, 7.282, 22.004], [9.039, 8.397, 22.288], [8.862, 5.777, 19.332], [9.147, 3.405, 20.184], [2.04, 3.151, 22.307], [9.039, 1.711, 23.829], [7.288, 7.281, 22.004], [7.29, 2.036, 22.013], [0.356, 3.442, 18.132], [5.471, 2.242, 16.326], [0.304, 4.765, 19.674], [5.541, 1.711, 23.83], [2.039, 9.773, 23.756], [2.075, 5.919, 20.042], [9.132, 8.624, 20.076], [3.784, 9.807, 21.802], [1.947, 2.11, 16.05], [7.392, 2.516, 14.84], [7.511, 7.025, 14.935], [1.02, 4.632, 16.075], [9.49, 4.972, 14.966], [5.066, 10.472, 16.057], [0.489, 6.182, 18.054], [5.402, 8.296, 15.932], [3.433, 6.338, 10.927], [10.143, 10.1, 16.113], [3.788, 0.835, 18.027], [4.478, 4.355, 15.945], [0.417, 0.894, 18.102], [7.139, 6.008, 11.812], [5.12, 7.635, 12.047], [3.496, 7.775, 14.2], [0.465, 3.896, 12.901]]}, "structure_after_r2SCAN": {"cell_angstrom": [10.5, 10.5, 29.0], "elements": "Si O O O O Si O Si O O O O O O O O Si O O O O Si Si O Si Si Si Si O O O O O O O O O Si O O O Si Si O O O Si O Si Si Si Si O O Si O O O O O O O Si Si O O Si Si O Si O O O O O O O Hf O O O O O O Hf Hf Hf Hf Hf Hf Hf O O Hf Hf Hf Hf Hf Hf Hf Hf Hf Hf O O O O O Hf O O O Hf O O Hf O O O O O O O O O O O O O Hf O O Hf O O O O O Hf O O O O O O Sr Sr Sr O Y O O Sr Sr O Y O O O Sr O", "tags": "00000110011001011111111110001000100000011011111001110100100101001111111022111212111212111222212111111221221221112122111222122212221122221112211211111111111111111", "positions_angstrom": [[9.438, 1.567, 7.306], [3.667, 6.087, 7.466], [10.252, 8.343, 5.686], [7.912, 2.169, 7.459], [0.241, 3.894, 8.587], [-0.004, 7.484, 12.16], [2.68, 1.833, 13.319], [0.986, 3.529, 7.214], [6.335, 0.138, 7.221], [5.887, 5.425, 16.161], [6.54, 0.445, 11.24], [3.45, 8.221, 8.989], [4.907, 9.695, 5.329], [1.114, 2.292, 10.728], [9.073, 8.654, 8.185], [0.688, 4.961, 10.703], [9.49, 4.703, 13.354], [6.443, 3.183, 11.037], [1.558, 7.258, 12.228], [6.038, -0.047, 13.83], [10.297, 0.157, 11.138], [6.244, 7.256, 11.088], [3.783, 2.761, 12.595], [9.606, 6.204, 12.708], [9.971, 4.871, 9.58], [6.342, 1.71, 7.576], [2.511, 9.424, 8.399], [1.383, 8.343, 5.889], [10.133, 8.781, 13.108], [2.467, 2.821, 7.336], [5.47, 8.047, 7.269], [5.261, 2.635, 6.76], [4.308, 1.866, 11.326], [9.355, 0.16, 6.526], [1.267, 4.969, 6.54], [10.402, 2.577, 6.45], [9.43, 6.233, 8.926], [3.481, 10.419, 5.741], [10.253, 1.352, 8.7], [1.809, 10.387, 9.498], [5.242, 6.542, 9.534], [2.72, 5.62, 6.219], [6.925, 10.046, 12.57], [8.686, 4.141, 10.205], [5.775, 1.737, 9.08], [2.735, 9.993, 14.69], [1.206, 3.656, 11.591], [7.583, 8.795, 5.941], [6.082, 9.27, 6.405], [5.781, 1.756, 10.681], [1.983, 0.896, 14.447], [8.88, 7.679, 9.466], [2.229, 6.995, 5.455], [8.432, 0.189, 12.987], [9.071, 9.065, 6.597], [2.196, 9.582, 5.17], [0.461, 0.608, 13.75], [1.453, 8.596, 7.495], [3.56, 4.339, 5.553], [7.341, 7.765, 9.891], [3.37, 10.364, 7.381], [9.914, 7.926, 10.694], [4.518, 7.212, 8.278], [3.714, 2.834, 6.24], [4.883, 3.382, 13.544], [8.201, 3.92, 12.719], [9.989, -0.147, 12.69], [7.508, 4.318, 11.308], [2.79, 3.93, 11.861], [0.631, 0.921, 9.993], [7.014, 8.458, 12.227], [3.457, 1.497, 5.31], [0.125, 9.32, 21.367], [3.629, 1.546, 21.576], [3.622, 3.014, 17.741], [8.769, 1.24, 16.026], [1.92, 0.202, 19.526], [7.128, 0.074, 22.956], [5.321, 2.93, 19.742], [7.124, 9.32, 21.369], [3.5, 8.208, 17.677], [5.545, 5.363, 19.01], [1.877, 2.926, 19.672], [5.376, 6.481, 23.387], [7.114, 4.144, 19.313], [3.627, 0.073, 22.955], [9.026, 1.695, 17.875], [6.951, 9.348, 19.142], [1.932, 6.91, 18.203], [1.876, 7.912, 21.852], [8.877, 2.665, 21.872], [8.874, 4.039, 23.341], [1.877, 1.224, 23.391], [9.094, 7.045, 17.806], [5.376, 7.911, 21.852], [0.122, 9.599, 19.283], [1.943, 1.601, 18.023], [5.372, 1.603, 18.041], [5.236, 6.898, 17.425], [3.68, 4.355, 19.265], [3.67, 9.545, 19.275], [7.125, 5.331, 22.966], [3.626, 5.331, 22.966], [5.256, 8.145, 19.666], [8.875, 6.48, 23.387], [5.375, 9.285, 23.319], [8.687, 0.086, 19.078], [1.874, 4.039, 23.34], [5.377, 2.663, 21.872], [6.368, -0.186, 17.409], [8.882, 7.575, 15.942], [7.088, 7.647, 17.933], [0.126, 5.33, 22.965], [0.317, 8.293, 17.719], [3.624, 4.071, 21.387], [0.127, 0.074, 22.955], [1.874, 8.184, 19.765], [7.16, 2.722, 17.869], [2.786, 5.26, 14.86], [0.125, 4.072, 21.385], [5.376, 4.039, 23.34], [7.126, 4.073, 21.386], [3.464, 5.649, 17.609], [0.126, 1.549, 21.576], [8.879, 9.284, 23.32], [1.875, 6.48, 23.385], [5.359, 0.214, 19.615], [3.626, 6.794, 21.57], [0.125, 6.794, 21.568], [8.876, 7.91, 21.852], [8.699, 5.314, 18.884], [8.974, 2.942, 19.755], [1.878, 2.663, 21.872], [8.877, 1.223, 23.394], [7.126, 6.794, 21.569], [7.128, 1.549, 21.577], [0.186, 2.995, 17.74], [5.258, 1.874, 15.987], [0.126, 4.317, 19.261], [5.379, 1.223, 23.394], [1.877, 9.286, 23.32], [1.9, 5.462, 19.624], [9.003, 8.142, 19.639], [3.621, 9.319, 21.367], [1.807, 1.776, 15.789], [7.191, 2.225, 14.604], [7.177, 6.798, 14.554], [0.856, 4.165, 15.706], [9.196, 4.71, 14.89], [4.848, 10.122, 15.714], [0.331, 5.725, 17.626], [5.224, 7.954, 15.61], [3.09, 6.203, 10.776], [9.994, 9.667, 15.746], [3.628, 0.412, 17.648], [4.301, 4.045, 15.717], [0.255, 0.45, 17.722], [6.941, 5.798, 11.515], [4.836, 7.292, 11.925], [3.315, 7.441, 14.031], [0.309, 3.773, 12.944]]}, "run_times": ["melt and quench of 2 cells with the learned potential PET-MAD, 64 runs (161 atoms): 2,506 to 7,075 s each on 4 vCPUs (AMD EPYC, Intel Xeon).", "r²SCAN relaxation, 128 runs (161 atoms): 135 to 1,122 s each on 16 vCPUs (AMD EPYC, Intel Xeon).", "HSE06 single point, 4 runs (161 atoms): 545 to 1,214 s each on 16 vCPUs (AMD EPYC, Intel Xeon)."]}